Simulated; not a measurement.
{"fragment": "CH3NCCH2", "formula": "C3H5N", "face": "Ru(10-11)", "about": "Part of a network of reactions for the thermal atomic layer deposition of Ru on itself. The slab was cut from the crystal at rev-vdW-DF2's lattice (a = 2.711, c = 4.276 Å), and is 6.5 Å thick, with its lowest 50% of atoms held. In rev-vdW-DF2 its surface energy is 10% above that of the lowest face that was tried, (0001). In rev-vdW-DF2's tests of this slab with Cl, CO and an adatom, a finer k-mesh than the energies' moved an energy of adsorption by up to 0.02 eV (1.0%), a wider cell (where the site was the same) by 0.008 eV (0.4%), and more held layers by 0.09 eV (4.8%), where the percentages are of those energies' mean size.", "method": "Plane-wave PAW DFT. rev-vdW-DF2 made the structures and vibrations, from starts that learned potentials proposed, and r²SCAN+rVV10, optB88-vdW and RPBE are single points on those structures. optB88-vdW is close kin to rev-vdW-DF2, so their agreement shows little, and RPBE has no dispersion, so it binds large fragments too weakly. A star marks what is adsorbed. Each fragment is alone in its cell on a clean face, where a film that grows is crowded and rough. Energies are electronic, with no zero-point energy unless they say so. The slab is Ru56, with its lowest 28 atoms held, in a cell of 0.93 nm² by 22.5 Å, with a dipole correction. Its k-mesh is 2×2 shifted for structures and 3×3 for energies, which are extrapolated from a Gaussian smearing of 0.2 eV. Each energy had a search for lower electronic states. rev-vdW-DF2's also tested for a magnet, and the other methods have spin only where it found one. Free molecules and solids were relaxed in rev-vdW-DF2 too, in cells and meshes of their own, and each method has one cutoff for them and the slab. Atoms count as bonded within 1.22 times the sum of their covalent radii plus 0.1 Å, and hollows of different stacking aren't told apart. Wavenumbers are with the slab held still, so by the reduced mass the stretch of a bond to one of its atoms is too low, by up to about half where that atom is much the lighter.", "search": "The learned potential PET-MAD relaxed 112 starts, which were made by docking it at random sites. It then tried 64 changes to the lowest. Another learned potential relaxed 144 more starts. DFT relaxed 5 of the proposed structures.", "known_errors": ["Against 9 binding energies of H, O and small molecules on Ru, Rh and Ir, derived from measurements, the mean absolute error was 0.33 eV (29% of the mean size) in rev-vdW-DF2, 0.49 (43%) in r²SCAN+rVV10, 0.33 (29%) in optB88-vdW and 0.29 (25%) in RPBE. In rev-vdW-DF2, all of them were too strong. RPBE's error is mostly that of NH₃ and two alkanes, which it binds too weakly or not at all. In rev-vdW-DF2, 7 differences between them of over 0.2 eV (0.61 on average) were 25% off, and 100% had the right sign. So rev-vdW-DF2 missed our pass mark (0.2 eV and 25%, with differences under 50% off and 85% right in sign). Trends between faces are barely tested. No measured case had a halogen, a precursor or a large ligand, or was on Mo or a compound.", "A random 75 early fragments were searched again, about three times as hard and from another seed. In rev-vdW-DF2 that found a state over 0.1 eV lower (3% of a mean formation energy) in 6 of them, by at most 0.8 eV. The larger ones among them had had about 50 to 65 starts on PET-MAD, where later ones have 112."], "first_starts_that_became_something_else_on_PET-MAD": {"CH3NCCH* + H*": 1}, "adsorption_energy_eV": {"reaction": "CH3NCCH2(g) → CH3NCCH2*", "rev-vdW-DF2": -3.52, "r²SCAN+rVV10": -3.83, "optB88-vdW": -3.41, "RPBE": -2.14, "range": "1.69 eV, 52% of their mean size (0.42 eV without RPBE)", "signs": "agree"}, "formation_energy_eV": {"reaction": "3 CH4(g) + NH3(g) → CH3NCCH2* + 5 H2(g)", "rev-vdW-DF2": 1.59, "r²SCAN+rVV10": 1.86, "optB88-vdW": 1.62, "RPBE": 3.23, "range": "1.64 eV, 79% of their mean size (0.27 eV without RPBE)", "signs": "agree"}, "desorption": {"about": "Whole, by detailed balance with an ideal gas, assuming that every collision sticks with no barrier, on 15 sites a nm². It may react sooner. The adsorbate's atoms vibrate harmonically on a rigid slab, with imaginary modes and those under 50 cm⁻¹ raised to that, which understates the entropy of what is loosely bound.", "°C": [200, 300, 400], "rev-vdW-DF2_zero_point_change_on_adsorbing_eV": 0.07, "free_energy_of_adsorption_at_10_Pa_eV": {"rev-vdW-DF2": [-2.04, -1.74, -1.45], "r²SCAN+rVV10": [-2.36, -2.06, -1.76], "optB88-vdW": [-1.93, -1.63, -1.34], "RPBE": [-0.67, -0.37, -0.07]}, "log10_rate_constant_per_s": {"rev-vdW-DF2": [-17.7, -11.3, -6.9], "r²SCAN+rVV10": [-21.1, -14.1, -9.3], "optB88-vdW": [-16.5, -10.4, -6.0], "RPBE": [-3.1, 0.7, 3.4], "range": [18.0, 14.8, 12.7], "range_without_RPBE": [4.6, 3.7, 3.3]}}, "in_rev-vdW-DF2": {"bonded": "C to 1 Ru; C to 2 Ru; N to 2 Ru", "bonds_to_the_slab_Å": {"C1–Ru(s)": [2.23], "C4–Ru(s)": [2.07, 2.14], "N5–Ru(s)": [2.08, 2.1]}, "own_bonds_Å": {"C1–H2": 1.09, "C1–H3": 1.1, "C1–C4": 1.43, "C4–N5": 1.41, "N5–C6": 1.47, "C6–H7": 1.1, "C6–H8": 1.1, "C6–H9": 1.1}, "bader_charge_e": -0.61, "bader_charges_e": {"C1": -0.14, "H2": 0.05, "H3": 0.02, "C4": 0.08, "N5": -1.02, "C6": 0.32, "H7": 0.02, "H8": 0.03, "H9": 0.03}, "work_function_eV": {"clean": 5.2, "with_it": 4.48}, "d_band_centre_of_the_bonded_atoms_when_clean_eV": -1.38, "largest_move_of_a_slab_atom_Å": 0.1, "wavenumbers_cm-1": "129 154 173 210 256 328 358 364 493 653 680 847 869 995 1073 1103 1124 1253 1382 1405 1422 1430 2924 2986 2990 3036 3103", "poses_and_their_eV_above_it_on_the_structures_mesh": [["C to 1 Ru; C to 2 Ru; N to 2 Ru", 0.0], ["C to 1 Ru; C to 2 Ru; N to 2 Ru", 0.06], ["C to 1 Ru; C to 2 Ru; N to 2 Ru", 0.11], ["C to 2 Ru (×2); N to 2 Ru", 0.35]], "structure_Å": "C1 0.00 0.00 2.00; H2 -0.25 1.02 2.30; H3 0.79 -0.48 2.59; C4 -0.98 -0.81 1.35; N5 -0.97 -2.22 1.42; C6 -0.84 -2.84 2.75; H7 0.13 -2.58 3.20; H8 -0.89 -3.93 2.63; H9 -1.66 -2.50 3.40; Ru(s) 0.25 -0.02 -0.22; Ru(s) -2.43 -0.02 0.09; Ru(s) 0.21 -2.74 -0.24; Ru(s) -2.47 -2.77 0.09"}, "run_times": ["a search for a fragment's poses with the learned potential PET-MAD (65 atoms): 576 s on 16 vCPUs (Intel Xeon).", "relaxations with a learned potential, and not DFT (65 atoms): 22 s on one shared H100.", "rev-vdW-DF2 relaxation of a slab, 6 runs (56 to 65 atoms): 27 to 135 s each on 16 vCPUs (AMD EPYC, Intel Xeon).", "rev-vdW-DF2 single point on a slab, with a search for lower electronic states, 3 runs (56 to 65 atoms): 19 to 425 s each on 16 vCPUs (AMD EPYC, Intel Xeon).", "r²SCAN+rVV10 single point on a slab, with a search for lower electronic states, 2 runs (56 to 65 atoms): 123 to 134 s each on 16 vCPUs (AMD EPYC).", "optB88-vdW single point on a slab, with a search for lower electronic states, 2 runs (56 to 65 atoms): 36 to 45 s each on 16 vCPUs (AMD EPYC).", "RPBE single point on a slab, with a search for lower electronic states, 2 runs (56 to 65 atoms): 30 to 65 s each on 16 vCPUs (AMD EPYC, Intel Xeon).", "rev-vdW-DF2 force constants of an adsorbate by finite differences in the DFT code, 2 runs (65 atoms): 341 to 381 s each on 16 vCPUs (AMD EPYC, Intel Xeon)."]}